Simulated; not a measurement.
{"formula": "Ba2MnUO6", "space_group": "Fm-3m", "property": "band gap", "method": {"name": "HSE06, without phonons or spin–orbit coupling, but for the values that name the coupling", "program": "dft", "known_error": "In our tests on eight chalcogenides of divalent manganese, HSE06 missed the measured gap by 0.3 eV on average, and was about 1 eV too narrow in the one oxide."}, "notes": ["That is with the moments along c, and is only an estimate, since a magnet's band edges may be other states in the two methods.", "The remaining notes are on the crystal's structure and ground state.", "r²SCAN+U can choose the wrong magnetic order, or give one to a crystal that really has none."], "structure": {"cell": {"a": 8.484}, "sites": [["Ba", "8c", 0.25, 0.25, 0.25], ["Mn", "4a", 0, 0, 0], ["U", "4b", 0.5, 0.5, 0.5], ["O", "24e", 0.2542, 0, 0]], "relaxed_in": "r²SCAN+U (U = 1.7 eV on Mn and 1 eV on uranium)", "starting_structure": "a calculated one from the Materials Project"}, "values": {"band_gap_eV": 2.31, "gap_type": "direct", "valence_top_at": "L", "conduction_bottom_at": "L", "least_direct_gap_eV": 2.31, "band_gap_with_spin_orbit_eV": 2.22, "sizes_of_the_largest_moments_within_atomic_spheres_μB": {"Mn": 4.19, "U": 0.18}}, "ground_state": {"method": "r²SCAN+U", "program": "dft", "energy_above_hull_meV_per_atom": 0, "band_gap_eV": 1.12, "band_gap_with_spin_orbit_eV": 1.03, "magnetic_order": "ferromagnetic"}, "notes_on_the_results": {"notes": ["Both edges belong to the majority spin.", "The gap with spin–orbit coupling is HSE06's, less the 0.09 eV that the coupling takes from the gap in r²SCAN+U on this structure."]}, "run_times": {"this_property": ["HSE06 single point with band energies (10 atoms, 4×4×4 k-mesh, bands at 1 k-point, spin-polarised): 45 s on 16 vCPUs (AMD EPYC)."]}}